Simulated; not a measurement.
{"formula": "Ir3Zn4", "space_group": "P6_3/m", "property": "Bader charges", "method": {"name": "r²SCAN, with Bader's analysis of the density", "program": "our DFT code", "known_error": "In our tests on over 100 crystals, our DFT code's and VASP's mean charges of an element differed by 0.01 e in the median, and by about 0.3 e at most, in perchlorates, where our DFT code's match a calculation with all the electrons."}, "notes": ["A Bader charge is not an oxidation state: in a salt it's usually smaller, and in an alloy it also counts how the atoms share the space.", "Our own script averages the atoms' charges, and gives any maximum of the density on a bond between two like atoms of a non-metal or metalloid to those atoms.", "Electrons between the atoms, as in an electride, count as an atom's unless the density has a maximum there.", "The values leave out spin–orbit coupling."], "structure": {"cell": {"a": 7.077, "c": 4.477}, "sites": [["Ir", "6h", 0.0369, 0.2462, 0.25], ["Zn", "2c", "1/3", "2/3", 0.25], ["Zn", "6h", 0.4615, 0.3794, 0.25]], "relaxed_in": "r²SCAN", "starting_structure": "a calculated one from the Open Quantum Materials Database"}, "values": {"mean_charges_e": {"Ir": -0.57, "Zn": 0.43}, "mean_basin_volumes_Å3": {"Ir": 17.3, "Zn": 11.3}}, "ground_state": {"method": "r²SCAN", "program": "our DFT code", "energy_above_hull_meV_per_atom": 105, "magnetic_order": "none"}, "run_times": {"this_property": ["Our DFT code, r²SCAN single point with Bader charges (14 atoms, 539 k-points): 49 s on 4 vCPUs (Intel Xeon)."]}}